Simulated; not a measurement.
{"property": "energy of a planar fault", "host": "GaP", "host_structure": "zinc-blende", "fault": "intrinsic stacking fault on (1 1 1)", "condition": "2×10²⁰ free holes per cm³", "series": ["The intrinsic stacking fault on (1 1 1) in zinc-blende GaP, by free carriers"], "definition": "The energy is the excess over the perfect crystal, for each unit of the fault's area. The carriers have a uniform background of opposite charge in place of dopants, in the neutral crystal's lattice. The smearing weakens their binding, and a deep level can draw only on the carriers of this short cell.", "method": "r²SCAN, with plane waves and PAW, in a periodic cell of 28 atoms with no vacuum, and one fault in its 44 Å. The stacking defines the structure, so none was searched for. The atoms and the cell relaxed along the normal, keeping the threefold symmetry. The plane waves faded out smoothly about a cutoff of 360 eV, with Gaussian smearing of 0.1 eV, and energies are taken to zero width. It was relaxed on 13×13×1 k-points, and its energy is on 26×26×2. The DFT code's search for lower electronic states ran on each final structure, and included magnetic ones. HSE06, PBEsol and LDA repeated it as single points on r²SCAN's structures, at 300, 300 and 300 eV. The structures were scaled by 0.998 for PBEsol and 0.989 for LDA, which brings the pure host to that functional's own volume. HSE06 took the coarser mesh, and its energies add r²SCAN's change from that to the finer one. There is no spin–orbit coupling, and no vibration or temperature. Neighbours are listed out to 2.88 Å, or to 1.22 times the nearest one's distance if that is more.", "known_errors": "Against measured intrinsic, I2 and single Shockley faults in 20 semiconductors, the median error was 10% (6 mJ/m²) in r²SCAN, 11% in HSE06, 18% in PBEsol and 29% in LDA. r²SCAN missed by a factor of 1.7 to 4.6 in ZnO, where it was low, and in GaN, InN, BeO, ZnS and ZnSe, where it was high. Other stackings' energies weren't checked. Cells half as long again moved 14 faults' energies by 1.2 mJ/m² (0.5%) on average, and at most by 9 (2.5%). The effect of strain or of carriers hasn't been checked against measurements.", "fault_energy_mJ_per_m2": {"r2SCAN": 46.0, "HSE06": 37.0, "PBEsol": 37.6, "LDA": 40.3}, "agreement": "The methods agree on the sign. They span 9, or 22% of their mean size.", "at_the_fault_r2SCAN": {"energy_for_each_cell_of_the_plane_meV": 36.9, "area_of_that_cell_ang2": 12.87, "on_the_coarser_mesh_mJ_per_m2": 46.5, "expansion_along_the_normal_ang": 0.046, "layers_by_cubic_or_hexagonal_stacking": "cccccchhcccccc", "nearest_inequivalent_atoms": [{"element": "P", "height_ang": -3.56, "stacking": "cubic", "neighbours_ang": "4 Ga at 2.362", "bader_charge_e": -0.92}, {"element": "Ga", "height_ang": -2.77, "stacking": "hexagonal", "neighbours_ang": "3 P at 2.363, 1 P at 2.371", "bader_charge_e": 0.92}, {"element": "P", "height_ang": -0.4, "stacking": "hexagonal", "neighbours_ang": "3 Ga at 2.364, 1 Ga at 2.371", "bader_charge_e": -0.92}, {"element": "Ga", "height_ang": 0.4, "stacking": "hexagonal", "neighbours_ang": "3 P at 2.364, 1 P at 2.370", "bader_charge_e": 0.93}, {"element": "P", "height_ang": 2.77, "stacking": "hexagonal", "neighbours_ang": "3 Ga at 2.362, 1 Ga at 2.370", "bader_charge_e": -0.92}, {"element": "Ga", "height_ang": 3.56, "stacking": "cubic", "neighbours_ang": "4 P at 2.361", "bader_charge_e": 0.93}]}, "perfect_crystal_r2SCAN": {"space_group": "F-43m (216)", "unstrained_cell_to_which_the_indices_refer": {"a_ang": 5.452, "b_ang": 5.452, "c_ang": 5.452, "alpha": 90.0, "beta": 90.0, "gamma": 90.0}, "bulk_modulus_at_fixed_shape_and_sites_GPa": 88, "unstrained_gap_eV": 1.85, "atoms": [{"element": "P", "neighbours_ang": "4 Ga at 2.361", "bader_charge_e": -0.92}, {"element": "Ga", "neighbours_ang": "4 P at 2.361", "bader_charge_e": 0.92}]}, "structure_r2SCAN": {"space_group": "P3m1 (156)", "cell_ang": [[3.855, 0.0, 0.0], [1.928, 3.339, 0.0], [0.0, 0.0, 44.114]], "atoms_ang": ["Ga 0.000 0.000 -0.023", "P 0.000 0.000 2.338", "Ga 3.855 2.226 3.126", "P 3.855 2.226 5.486", "Ga 1.928 1.113 6.274", "P 1.928 1.113 8.635", "Ga 0.000 0.000 9.422", "P 0.000 0.000 11.783", "Ga 3.855 2.226 12.571", "P 3.855 2.226 14.931", "Ga 1.928 1.113 15.719", "P 1.928 1.113 18.079", "Ga 0.000 0.000 18.873", "P 0.000 0.000 21.244", "Ga 1.928 1.113 22.041", "P 1.928 1.113 24.411", "Ga 0.000 0.000 25.203", "P 0.000 0.000 27.561", "Ga 3.855 2.226 28.350", "P 3.855 2.226 30.709", "Ga 1.928 1.113 31.498", "P 1.928 1.113 33.857", "Ga 0.000 0.000 34.646", "P 0.000 0.000 37.006", "Ga 3.855 2.226 37.794", "P 3.855 2.226 40.154", "Ga 1.928 1.113 40.942", "P 1.928 1.113 43.303"]}, "run_times": ["r²SCAN relaxation of the perfect crystal, in the DFT code (2 atoms): 7 s on 8 vCPUs (AMD EPYC).", "r²SCAN relaxation of a fault, with single points of it and of the perfect crystal, in the DFT code (28 atoms): 545 s on 16 vCPUs (AMD EPYC).", "HSE06 single points on r²SCAN's structures, in the DFT code (28 atoms): 529 s on 16 vCPUs (Intel Xeon).", "PBEsol search for the perfect crystal's volume, in the DFT code (2 atoms): 5 s on 8 vCPUs (AMD EPYC).", "PBEsol single points on r²SCAN's structures, in the DFT code (28 atoms): 279 s on 16 vCPUs (Intel Xeon 6975P-C).", "LDA search for the perfect crystal's volume, in the DFT code (2 atoms): 5 s on 8 vCPUs (AMD EPYC).", "LDA single points on r²SCAN's structures, in the DFT code (28 atoms): 217 s on 16 vCPUs (Intel Xeon)."]}